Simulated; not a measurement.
{"formula": "Y3Pd4Al2", "space_group": "C2/m", "property": "orbital make-up of the electronic states", "method": {"name": "r²SCAN, with Löwdin's projections of the states", "program": "our DFT code", "known_error": "In our tests on 61 crystals, our DFT code and VASP agreed within 0.05 eV on a centre and 1 point on a share nine times in ten, but another choice of orbitals often changes a share by 10 to 60% of itself, and typically moves a centre by 0.1 eV, or by 0.3 for an early metal's d and 0.7 for a metal's p."}, "notes": ["Our DFT code projects the states on free atoms' orbitals, made orthogonal by Löwdin's method, and our own script averages over energy, so counts and shares are approximate.", "A shell's centre is the mean energy of the middle 80% of its filled states, over all its element's atoms, and its marks are the means around their 10% and 90% points. Its count includes its share of the bonds, so a formally empty shell has one too.", "Energies are from the Fermi level, and states are counted down to −12 eV, or −17 for Y 4d and Al 3p. A shell may have gaps between its marks, so its centre is a mean and needn't be a level. Weight in a distant band can pull a mark far out, and the centre too.", "Densities of states are of both spins, and are converged to about 5%, except beside narrow peaks and in dips. Those at the Fermi level are averaged over about 0.1 eV, so beside a steep edge they take in its tail.", "The rest of the states lies in shells that aren't named, such as most elements' outer s, or in no orbital, as between the atoms. Most metals' empty p shells aren't projected on, so their neighbours' counts and shares take in part of that weight.", "The d shell of Y is wide enough to take in part of the neighbours' states, so its weight in the filled states and at the Fermi level can be too high."], "values": {"filled_shells": {"Y 4d": {"electrons_per_atom": 1.9, "centre_eV": -2.37, "lower_mark_eV": -5.2, "upper_mark_eV": -0.3}, "Pd 4d": {"electrons_per_atom": 9.3, "centre_eV": -3.64, "lower_mark_eV": -4.9, "upper_mark_eV": -2.4}, "Al 3p": {"electrons_per_atom": 2.3, "centre_eV": -2.73, "lower_mark_eV": -5.1, "upper_mark_eV": -0.4}}, "states_at_the_fermi_level_per_eV_per_atom": 0.54, "mean_states_per_eV_per_atom_in_ranges_from_the_fermi_level": {"−1.5 to 0 eV": 0.48, "−0.3 to 0 eV": 0.55, "0 to 0.3 eV": 0.58, "0 to 1.5 eV": 0.68}, "shares_at_the_fermi_level_percent": {"Y 4d": 45, "Al 3p": 23, "Pd 4d": 14, "the rest": 18}, "states_at_the_fermi_level_per_eV_per_atom_of_its_element": {"Y 4d": 0.73, "Pd 4d": 0.17, "Al 3p": 0.56}}, "structure": {"cell": {"a": 9.948, "b": 4.254, "c": 8.708, "beta": 96.38}, "sites": [["Y", "2a", 0, 0, 0], ["Y", "4i", 0.3755, 0, 0.6148], ["Pd", "4i", 0.0874, 0, 0.6361], ["Pd", "4i", 0.2826, 0, 0.9086], ["Al", "4i", 0.3236, 0, 0.2091]], "relaxed_in": "r²SCAN", "starting_structure": "a calculated one from the Alexandria database"}, "ground_state": {"method": "r²SCAN", "program": "our DFT code", "energy_above_hull_meV_per_atom": 42, "magnetic_order": "none"}, "notes_on_the_results": {"notes": ["Within 1.5 eV of the Fermi level the density of states, per eV and atom and averaged over about 0.1 eV, is highest (0.92) at +1.35 eV. Within 1.5 eV of the Fermi level it is lowest (0.38) at the lower end of that range."]}, "run_times": {"this_property": ["Our DFT code, r²SCAN single point with density of states (9 atoms, 324 k-points, 2,312-point k-mesh for the density of states): 40 s on 16 vCPUs (AMD EPYC)."]}}